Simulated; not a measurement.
{"formula": "RbNa2MnS4", "space_group": "I-42m", "property": "refractive index and optical absorption", "method": {"name": "r²SCAN+rVV10 by independent particles, moved to HSE06's gap, without excitons, local fields, phonons or spin–orbit coupling", "program": "dft", "known_error": "We have no test on magnets, and in our tests on 54 other crystals with direct gaps over 1.2 eV, it missed the refractive index measured below the gap by 3% on average."}, "notes": ["In a magnet one shift for all transitions is crude, and those within an ion's own shell, which colour many such crystals, are missing.", "The onsets share the error of HSE06's gap. In our tests on 44 magnetic insulators of 3d metals, HSE06 missed the measured gap, mostly an edge of absorption, by 0.7 eV on average, and was usually too wide.", "The remaining notes are on the crystal's structure and ground state.", "Without a U, the gap in r²SCAN+rVV10 of a compound with moments on an open d shell can be several times too narrow.", "r²SCAN+rVV10 can choose the wrong magnetic order, or give one to a crystal that really has none."], "structure": {"cell": {"a": 7.04, "c": 8.277}, "sites": [["Rb", "2a", 0, 0, 0], ["Na", "4d", 0, 0.5, 0.25], ["Mn", "2b", 0, 0, 0.5], ["S", "8i", 0.175, 0.175, 0.3566]], "relaxed_in": "r²SCAN+rVV10", "starting_structure": "a calculated one from the Alexandria database"}, "values": {"refractive_index_at_long_wavelengths": 2.28, "electronic_permittivity": 5.21, "refractive_index_at_589_nm": 2.89, "refractive_index_at_589_nm_by_polarisation": {"across c": 2.9, "along c": 2.89}, "birefringence_at_long_wavelengths": 0.039, "birefringence_at_589_nm": 0.008, "abbe_number": null, "onset_of_direct_absorption_at_1_per_μm_eV": 2.01, "onset_above_band_gap_eV": 0.12, "onset_of_direct_absorption_at_10_per_μm_eV": 2.22, "direct_absorption_at_589_nm_per_μm": 5.1, "efficiency_of_an_ideal_solar_cell_0.5_μm_thick_by_direct_absorption_percent": 21.4}, "ground_state": {"method": "r²SCAN+rVV10", "program": "dft", "energy_above_hull_meV_per_atom": 122, "magnetic_order": "antiferromagnetic"}, "notes_on_the_results": {"notes": ["Every transition is moved up by 0.69 eV, which makes the least direct gap 1.95 eV, as in HSE06. The band gap in HSE06 is 1.89 eV, and without phonons nothing is absorbed between the two.", "The transition across r²SCAN+rVV10's least direct gap is weak: its Kane energy 2|p|²/m is 0.01 eV, as a mean over polarisations (0.02 across c and 0.00 along c). The first transition at that point whose mean Kane energy is 1 eV or more lies 2.92 eV higher.", "Some polarisation reaches 1 per μm at 2.00 eV, and at 2.11 eV all of them do, a spread of 0.12 eV. By axis, it is first reached at 2.00 eV across c and 2.11 eV along c.", "Up to 9 eV, the mean ε₂, smoothed by 0.1 eV, has 7 peaks, of which the lowest in energy and the most prominent are 4.8 at 2.4 eV, 6.5 at 3.9 eV, 5.8 at 5.4 eV and 3.5 at 6.4 eV.", "Light of 589 nm lies above the direct gap, so the index there is the real part of a complex one, which we haven't tested and which can change fast with the wavelength. The mean index doesn't rise from 656 nm to 486, where it is 2.68 and 2.32, so it has no Abbe number.", "Sunlight (AM1.5G) offers 17.3 mA/cm² above the band gap of 1.89 eV, of which a film 500 nm thick on a mirror, with no reflection at its front, absorbs 14.7 by direct transitions. With only the radiative loss of a perfect absorber with that gap, a film's efficiency would be 21.4%."]}, "run_times": {"this_property": ["HSE06 single point with band energies (16 atoms, 3×3×3 k-mesh, bands at 6 k-points, spin-polarised): 77 s on 16 vCPUs (Intel Xeon).", "r²SCAN+rVV10 single point with independent-particle optics (16 atoms, 96 k-points, 48-point k-mesh for the optics, 151 bands, k·p interpolation between the k-points, spin-polarised): 38 s on 16 vCPUs (Intel Xeon).", "r²SCAN+rVV10 single point with independent-particle optics (16 atoms, 96 k-points, 1 k-point for the optics, 35 empty bands, spin-polarised): 15 s on 16 vCPUs (AMD EPYC).", "Together these used 35 vCPU-minutes."]}}